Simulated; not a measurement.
{"formula": "NbWB2", "space_group": "Pmc2_1", "property": "Bader charges", "method": {"name": "r²SCAN, with Bader's analysis of the density", "program": "our DFT code", "known_error": "In our tests on over 100 crystals, our DFT code's and VASP's mean charges of an element differed by 0.01 e in the median, and by about 0.3 e at most, in perchlorates, where our DFT code's match a calculation with all the electrons."}, "notes": ["Sites are numbered by element in the order of the structure's list, and are given only where an element's atoms differ by 0.05 e or more.", "A Bader charge is not an oxidation state: in a salt it's usually smaller, and in an alloy it also counts how the atoms share the space.", "Our own script averages the atoms' charges, and gives any maximum of the density on a bond between two like atoms of a non-metal or metalloid to those atoms.", "Electrons between the atoms, as in an electride, count as an atom's unless the density has a maximum there.", "The values leave out spin–orbit coupling."], "caution": "The crystal's structure or ground state is in some doubt; see the notes after the results.", "structure": {"cell": {"a": 3.132, "b": 4.606, "c": 6.014}, "sites": [["Nb", "2a", 0, 0.1282, 0], ["W", "2b", 0.5, 0.3708, 0.3506], ["B", "2a", 0, 0.3577, 0.6397], ["B", "2b", 0.5, 0.1554, 0.7065]], "relaxed_in": "r²SCAN", "starting_structure": "a calculated one from the Alexandria database"}, "values": {"mean_charges_e": {"Nb": 1.26, "W": 0.63, "B": -0.95}, "charges_of_unlike_sites_e": {"B1": -0.91, "B2": -0.99}, "mean_basin_volumes_Å3": {"Nb": 11.8, "W": 14.1, "B": 8.8}}, "ground_state": {"method": "r²SCAN", "program": "our DFT code", "energy_above_hull_meV_per_atom": 10, "magnetic_order": "none"}, "notes_on_the_results": {"notes": ["The remaining notes are on the crystal's structure and ground state.", "The crystal lies 10 meV per atom above another structure of this formula, one from the Materials Project in space group Amm2."]}, "run_times": {"this_property": ["Our DFT code, r²SCAN single point with Bader charges (8 atoms, 1,008 k-points): 36 s on 4 vCPUs (AMD EPYC)."]}}